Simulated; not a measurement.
{"formula": "YHfF7", "space_group": "P2_1", "property": "relaxed structure and formation energy", "method": {"name": "r²SCAN", "program": "dft", "known_error": "On oxides and halides in our tests, it missed measured formation enthalpies by 0.07 eV per atom and volumes by 1% on average. Its competing phases and elements may have used any of our builds. Put on one zero, their energies agreed within 0.13 meV per atom in nine of ten, but about one magnetic run in fifty ended in another state."}, "notes": ["A learned potential took the relaxation's first steps, and DFT finished it. No distortion of lower symmetry was looked for, except any that an order of spins or orbitals brings, so the crystal may be unstable against one.", "The values with spin–orbit coupling rest on a further run, with no atom moved. All the others leave it out.", "The hull is built from a list of measured and predicted phases of these elements, in the same method. Most of those were relaxed by a learned potential and then loosely by DFT, which in a few left the potential's cell as it was.", "In our tests the cohesive energies of 22 transition metals missed by 0.4 eV per atom on average, and a compound carries its elements' errors in proportion.", "A label such as F1 counts that element's sites, in the structure's order.", "The formation energy is relative to hcp Y (ferromagnetic in r²SCAN, unlike the real metal; the moments lower that metal by about 40 meV per Y atom), hcp Hf and F₂ molecules.", "Our list of phases has no other structure of this formula, so none was compared.", "The gap of a halide in r²SCAN is typically 25 to 35% too narrow, by our tests."], "structure": {"cell": {"a": 6.021, "b": 5.748, "c": 8.196, "beta": 103.04}, "sites": [["Y", "2a", 0.153, 0, 0.1872], ["Hf", "2a", 0.3154, 0.9922, 0.7256], ["F", "2a", 0.04, 0.2955, 0.0186], ["F", "2a", 0.0686, 0.2299, 0.7086], ["F", "2a", 0.0999, 0.7222, 0.7089], ["F", "2a", 0.2662, -0.0019, 0.4767], ["F", "2a", 0.3629, 0.9898, 0.9748], ["F", "2a", 0.4395, 0.2535, 0.2655], ["F", "2a", 0.4337, 0.729, 0.2546]], "relaxed_in": "r²SCAN", "before_relaxation": {"source": "a calculated one from the Materials Project", "space_group": "P2_1", "cell": {"a": 5.995, "b": 5.678, "c": 8.157, "beta": 102.59}, "sites": [["Y", "2a", 0.1558, 0, 0.187], ["Hf", "2a", 0.3121, 0.9908, 0.7254], ["F", "2a", 0.0434, 0.3058, 0.0233], ["F", "2a", 0.0476, 0.2075, 0.7108], ["F", "2a", 0.1181, 0.7028, 0.7148], ["F", "2a", 0.2576, 0, 0.4771], ["F", "2a", 0.3664, 0.9938, 0.9749], ["F", "2a", 0.4308, 0.2679, 0.2699], ["F", "2a", 0.4538, 0.7455, 0.2594]]}}, "values": {"formation_energy_eV_per_atom": -4.245, "energy_above_hull_meV_per_atom": 14, "cohesive_energy_eV_per_atom": 6.09, "band_gap_eV": 7.6, "gap_is_direct": false, "least_direct_gap_eV": 7.61, "density_g_per_cm3": 4.81, "volume_Å3_per_atom": 15.35, "magnetic_order": "none", "formation_energy_with_spin_orbit_eV_per_atom": -4.243, "band_gap_with_spin_orbit_eV": 7.55, "least_direct_gap_with_spin_orbit_eV": 7.56, "dimensions_of_bonding": 3, "is_polar": true, "nearest_neighbours_Å": {"Hf–F": 2.0, "Y–F": 2.17}, "neighbours": {"Y": "8 F at 2.17 to 2.37 Å", "Hf": "6 F (4 at 2.00 and 2 at 2.01 Å) [HfF₆ octahedron, angles 86 to 94°]", "F1": "2 Y at 2.17 and 2.20 Å (161° apart)", "F2, F3, F4, F5, F6 and F7": "1 Hf at 2.00 to 2.01 Å and 1 Y at 2.24 to 2.37 Å"}, "lowest_mixture_of_other_formulas": [{"formula": "YHf3F15", "space_group": "P-1", "share_of_atoms": 0.704, "formation_energy_eV_per_atom": -4.163, "structure_is_by_analogy": true}, {"formula": "YF3", "space_group": "Pnma", "share_of_atoms": 0.296, "formation_energy_eV_per_atom": -4.486, "structure_is_from": "the Materials Project"}], "energy_above_that_mixture_meV_per_atom": 14}, "notes_on_the_results": {"notes": ["Through its 8 F, Y shares corners with 2 Y and 6 Hf. Through its 6 F, Hf shares corners with 6 Y.", "No moments survive from a start with parallel spins.", "The band gap is indirect, from the zone-boundary point k = (0.5, 0, −0.5) to Γ. The least direct gap lies at Γ. Here k is in the reciprocal axes of the conventional cell."]}, "run_times": {"relaxation_and_ground_state": ["The learned potential PET-MAD, first guess at the structure, which DFT may not use (18 atoms): 12 s on 4 vCPUs (AMD EPYC).", "r²SCAN single point, 3 runs (18 atoms): from 9 s (24 k-points) to 99 s (144 k-points) on 4 vCPUs, summing to 2.4 min.", "r²SCAN relaxation (18 atoms, 36 k-points, 6 steps): 49 s on 4 vCPUs (Intel Xeon Platinum 8259CL).", "r²SCAN single point with band energies, 2 runs (18 atoms, 36 k-points): 17 s (bands at 20 k-points) and 32 s (bands at 100 k-points) on 4 vCPUs (AMD EPYC 9R45).", "r²SCAN+SOC single point with band energies (18 atoms, 24 k-points, bands at 13 k-points): 69 s on 4 vCPUs (Intel Xeon 6975P-C).", "Together these used 21 vCPU-minutes."]}}